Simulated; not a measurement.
{"film": "amorphous In–Ga–Zn oxide (In:Ga:Zn = 2:1:3)", "defect": "one added H", "method": "Plane-wave PAW DFT in VASP 6.6.1, with the potentials In_d, Ga_d_GW, Zn, O and H, at 450 eV, in a periodic amorphous cell of about 72 metal atoms, made self-consistent at the one k-point (¼, ¼, ¼). Each run begins with a rough one in PBEsol, which in a charged cell gives a BRMIX warning, as it starts from neutral atoms. Every run is a single point at a structure that r²SCAN relaxed in our DFT code, in a cell that a learned potential had quenched. A defect's structure is a minimum from a search about one site. It needn't be the lowest there, nor its charge the stable one. The cell has one defect for about 100 O, and a uniform background cancels any charge. Its O are matched to the perfect film's by the least movement, which also names any vacant site, and a distance from the defect is from the nearest of that site and its H. r²SCAN and LAK are meta-GGAs, and HSE06 is a screened hybrid. A shift is a core electron's binding energy, as XPS sees it, less its element's mean in the perfect cell. An initial-state shift has no hole, and is that of the depth of r²SCAN's 1s level, for the metals too. A shift with the hole comes from the cost in total energy of taking an electron from one atom's O 1s, In 3d, Ga 2p or Zn 2p shell and out of the cell, while the valence electrons relax, without spin, and the atoms and the other core electrons are held. That cost less the 1s level's depth is set against its mean over eight O, or two atoms of that metal, drawn at random from the perfect cell, and the difference is added to the initial-state shift. A defect's cell is aligned with the perfect one on the levels of the half of the atoms that lie furthest from the defect. The atoms described are any hydroxyl's O, the nearest metal to any H on metal and, where electrons are trapped, the nearby metal or pair of metals whose spheres gain most s electrons in r²SCAN. Beside an H, those must also match the metals that hold the electrons in our DFT code. If that leaves no O or no metal, the most changed one is added, which is that within 4 Å whose 1s level the defect moves most, up or down. In, Ga and Zn count as bonded to O within 2.65, 2.35 and 2.5 Å, and to H within 2.45, 2.2 and 2.25, and H to O within 1.3.", "film's_making": "The film is modelled by 7 cubic, periodic and stoichiometric cells of 162 atoms, with no surface and no hydrogen of their own. A learned potential cooled each from a melt, at 10 K/ps from 1,900 to 700 K, at no pressure. 3 more of this film's cells were dropped for beginning to crystallise. r²SCAN relaxed the cells to zero pressure, though a cube keeps a shear stress of about 1 GPa, and aged them: it put a vacancy (neutral, and +2) or a proton at each O, or a hydride beside each metal atom, relaxed, undid that and relaxed again, and kept any form that was over 0.04 eV lower with no O–O or metal–metal bond. A wider search can still find lower ones. A sputtered or ALD film isn't made so, and its structure may differ.", "known_errors": "An initial-state shift can have the wrong sign beside a defect: in our first 450 or so defects, r²SCAN's hole added 0.4 to 1.0 eV at a hydroxyl, and took 0.3 to 1.0 eV from a metal with trapped electrons, 0.2 ± 0.1 from a hydride's metal and 0.1 ± 0.2 from an O beside a vacancy. Beside a charged defect that was alone, with no free carriers, the shifts would be roughly 0.2 eV higher for each positive charge and lower for each negative one, which can be 100% of them, and that isn't added. The few drawn atoms leave the zero of the shifts with a hole unsure by about 0.04 eV, or 8% of a shift of 0.5 eV. In five defects' cells, a cutoff of 600 eV or four k-points moved r²SCAN's shifts by at most 0.01 eV, or 2% of their mean size. Between gases, such shifts were within about 5% of those of PySCF with all electrons, though each metal had only two or three gases. No larger cell was tried, and no second code has repeated a film.", "lab_check": "Against hydroxyls' measured O 1s shifts in eight crystalline hydroxides and oxyhydroxides, r²SCAN's were 14% (0.16 eV) off on average, mostly too small, which passes our bar of 25%. LAK's and HSE06's were 12% off. In amorphous InGaZnO₄, ZnGa₂O₄ and ZnAl₂O₄, seven separations of O 1s from a metal's line, less the same in that metal's own oxide, were 92% (0.23 eV) off in r²SCAN, which misses that bar, though the sources themselves scatter by 0.1 to 0.3 eV. The shifts of metal–metal bonds in GaSe and InSe had the right sign and were 33% too small, but are too few for a test. No shift at a vacancy or a hydride was checked.", "series": "XPS shifts: added H atoms in amorphous In–Ga–Zn oxide (In:Ga:Zn = 2:1:3)", "cell": {"name": "cell 5, site 106", "atoms_with_no_defect": "In24 Ga12 Zn36 O90", "side_Å": 12.71, "film's_density_g/cm³": 6.06}, "charge": "−1", "hydrogen_is": "H on metal", "atoms_within_4_Å_of_the_defect_or_described_below,_by_their_numbers_in_this_cell,_xyz_in_Å": "H 162: 0.00 0.00 0.00; In 5: 0.46 -1.23 -1.29; Ga 26: 0.73 1.69 0.45; O 116: -0.38 2.28 -0.96; Zn 43: -2.01 1.51 0.06; O 106: 1.43 0.82 2.06; O 132: 2.06 -1.72 0.06; O 113: -0.99 1.93 1.73; O 124: -1.24 -0.74 -2.43; O 157: 2.48 1.26 -0.64; O 125: -3.07 -0.12 0.30; Zn 44: -0.50 0.62 3.07; O 98: -0.93 -2.96 0.92; In 18: 1.97 -1.24 2.38; Zn 42: 3.47 -0.29 0.01; O 147: -0.03 -1.35 3.33; O 126: 1.92 -1.09 -2.93; In 0: -2.91 -2.09 0.81; O 114: -0.07 -3.22 -1.85; Zn 49: 2.68 0.75 -2.53; O 145: 1.53 3.37 0.98", "about_this_form": ["This form came from a search for H on metal, which usually isn't the lowest at this charge: in r²SCAN a hydroxyl beside a metal–metal bond is often lower.", "The film doesn't go back once this defect is undone, so its changes include a lasting rearrangement."], "atoms": [{"line": "O 1s of atom 116", "is": "the most changed O within 4 Å", "neighbours_(and_how_many_O_each_metal_has)": "Ga at 1.89 Å (5 O), Zn at 2.07 Å (4 O), In at 2.13 Å (5 O)", "from_the_defect_Å": 2.5, "in_the_perfect_film": "Ga at 1.81 Å (5 O), Zn at 2.01 Å (4 O), In at 2.12 Å (5 O)", "moved_from_there_Å": 1.59, "initial-state_shift_in_r²SCAN_eV": -0.6, "of_which_the_change_from_the_perfect_film_eV": -0.45, "shift_with_the_hole_eV": {"r²SCAN": -0.82, "LAK": -0.8, "HSE06": -0.84}}, {"line": "In 3d of atom 5", "is": "the nearest metal to an H on metal", "neighbours": "O at 2.10, 2.14, 2.15 and 2.20 Å; H at 1.84 Å; nearest metal Zn at 3.00 Å", "from_the_defect_Å": 1.84, "in_the_perfect_film": "O at 2.09, 2.12, 2.14, 2.16 and 2.19 Å; nearest metal Zn at 3.02 Å", "moved_from_there_Å": 0.19, "initial-state_shift_in_r²SCAN_eV": 0.19, "of_which_the_change_from_the_perfect_film_eV": 0.14, "shift_with_the_hole_eV": {"r²SCAN": 0.01, "LAK": 0.0, "HSE06": 0.01}}], "other_atoms_within_4_Å": {"columns": "the atom (and its neighbours), its distance from the defect in Å, its initial-state shift in r²SCAN, and the change in that from the perfect film, in eV", "rows": ["Ga 26 (5 O and 1 H, was 5 O) 1.89 -0.01 -0.05", "Zn 43 (4 O) 2.51 -0.31 0.08", "O 106 (In2GaZn) 2.64 -0.21 -0.17", "O 132 (In3Zn) 2.68 0.21 -0.15", "O 113 (GaZn3) 2.77 -0.21 -0.08", "O 124 (InGaZn) 2.83 -0.28 0.06", "O 157 (InGaZn2) 2.86 0.24 0.00", "O 125 (InZn2) 3.09 -0.67 -0.10", "Zn 44 (5 O) 3.17 0.11 -0.04", "O 98 (In2Ga) 3.23 -0.42 -0.03", "In 18 (6 O) 3.33 0.03 0.08", "Zn 42 (4 O) 3.49 0.32 0.02", "O 147 (InGaZn2) 3.59 -0.14 -0.05", "O 126 (InZn3) 3.67 0.52 -0.01", "In 0 (5 O) 3.67 -0.47 0.02", "O 114 (In2Zn2) 3.72 -0.20 -0.02", "Zn 49 (4 O) 3.77 -0.04 -0.03", "O 145 (In3Ga) 3.82 -0.38 -0.32"]}, "initial-state_shifts_in_r²SCAN_of_the_cell's_90_O": {"mean_change_from_the_perfect_film_of_the_12_within_4_Å_eV": -0.11, "greatest_eV": {"here": 0.6, "at_the_same_sites_in_the_perfect_film": 0.69}, "number_over_+0.8_eV": {"here": 0, "at_the_same_sites_in_the_perfect_film": 0}}, "rough_addition_to_the_shifts_beside_the_defect_if_it_were_alone,_with_no_background_or_free_carriers,_as_a_point_charge_in_the_film's_calculated_static_permittivity_eV": -0.18, "mean_seconds_for_one_hole_on_16_vCPUs,_with_the_last_two_starting_from_r²SCAN's_orbitals": {"the start in PBEsol": 255, "r²SCAN": 390, "LAK": 455, "HSE06": 2480}, "run_times": ["r²SCAN ground state, with core levels and field gradients, in VASP, 2 runs (162 to 163 atoms): 600 to 604 s each on 16 vCPUs (AMD EPYC, Intel Xeon).", "single points with a core hole in r²SCAN, then LAK, then HSE06, in VASP, 2 runs (163 atoms): 3,408 to 3,754 s each on 16 vCPUs (AMD EPYC).", "LAK ground state, with core levels and field gradients, in VASP (163 atoms): 750 s on 16 vCPUs (AMD EPYC).", "HSE06 ground state, with core levels and field gradients, in VASP (163 atoms): 2,714 s on 16 vCPUs (AMD EPYC)."]}